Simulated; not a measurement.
{"formula": "Ba3CaRhO6", "space_group": "R-3c", "property": "lattice thermal conductivity", "of": {"temperature_K": 600}, "method": {"name": "the phonons' Boltzmann equation with three-phonon, four-phonon and isotope scattering but none by spins, and wave-like tunnelling between branches, on forces from r²SCAN", "program": "The DFT code, phono3py 4.13 and FourPhonon 1.3, with our own scripts for the force constants", "known_error": "Our test against measurement left out runs that failed such a check."}, "notes": ["The crystal is taken as perfectly ordered, and any mixing of its elements on one kind of site, as in a solid solution, would usually lower the conductivity, and greatly if their masses differ widely.", "Wavevectors q are in the reciprocal axes of the conventional cell.", "The remaining notes are on the crystal's structure and ground state.", "r²SCAN can choose the wrong magnetic order, or give one to a crystal that really has none."], "caution": "Some of these results are doubtful; see the notes after them.", "values": {"conductivity_W_per_m_K": null}, "structure": {"cell": {"a": 10.241, "c": 11.7}, "sites": [["Ba", "18e", 0.3634, 0, 0.25], ["Ca", "6a", 0, 0, 0.25], ["Rh", "6b", 0, 0, 0], ["O", "36f", 0.0186, 0.168, 0.3943]], "relaxed_in": "r²SCAN", "starting_structure": "a guess, made by putting other elements into another crystal's structure, and relaxing or resizing it with learned potentials"}, "ground_state": {"method": "r²SCAN", "program": "dft", "energy_above_hull_meV_per_atom": 0, "magnetic_order": "ferromagnetic", "kind_of_order_is_decided_in_this_method": false}, "notes_on_the_results": {"notes": ["The conductivity isn't settled, since the fitted force constants miss the cubic forces by 44.6%, where the limit is 25%. That is a failure of the fit, which in a magnet or a metal can come of the electrons changing their state as the atoms move.", "The solution itself came to 1.61 W/(m K), as a mean over directions. That and the figures below may be far off, and count as no values. The force constants were fitted to the forces in 62 randomly displaced supercells, without the long-range forces of Born charges, for which the crystal's gap in r²SCAN is too narrow.", "By direction, the solution came to 1.32 W/(m K) in the plane of a and b, and 2.19 along c.", "The forces are those of the ferromagnetic state that was calculated, at 0 K. Its spins then have less symmetry than the crystal, so the fit averages the force constants over their domains, and misses the harmonic forces by 10.2%. Heat that the spins carry is left out, and so is their scattering of phonons. That scattering would lower the lattice's part, above all where the spins are disordered. In our test at 300 K, MnF₂, MnO and MnTe, and NiO and Fe₂O₃ with a U, came out at 0.7 to 1.4 times their measured conductivities, but Cr₂O₃ at 3.4 times.", "The heat capacity is 2.47 MJ/(m³ K). In displacements as large as classical thermal motion's, the cubic forces are 25% of the harmonic ones. The strongest bonds set that figure, which says little of a loosely held atom. Over all the modes, most of which carry little heat, the phonons' widths are on average 7.6% of their frequencies. Four-phonon collisions make 5% of the scattering of those that carry the heat.", "Half of the heat is carried by phonons below 58 cm⁻¹, and nine tenths below 258, in a spectrum that reaches 549. Half is carried by free paths of over 6.1 nm, in modes that hold 1.3% of the heat capacity. Half is carried by phonons that are faster than 2.5 km/s, and half by those that live longer than 2.4 ps. These medians follow whichever modes still carry the heat, so more scattering can raise them.", "By frequency, in steps of 50 cm⁻¹ from zero, the shares of the heat are 42, 27, 10, 7, 3, 3, 1 and 2%, with 4% above 400. By branch, counted from the lowest at each wavevector, the first 6 carry 17, 21, 24, 2, 1 and 0%, and the other 60 together 35%.", "These are the 8 modes with the largest shares of the heat on this mesh of 375 wavevectors, each with its number of equivalent wavevectors, its frequency, speed and lifetime, and their joint share: branch 3 at q = (1/5, 0, 0), ×6, 38 cm⁻¹, 4.8 km/s, 11 ps, 8.3%; branch 3 at q = (0, 0, 1/5), ×2, 31 cm⁻¹, 5.2 km/s, 16 ps, 3.7%; branch 2 at q = (1/5, 0, 1/5), ×6, 29 cm⁻¹, 3.0 km/s, 12 ps, 2.9%; branch 3 at q = (0, 1/5, 1/5), ×6, 47 cm⁻¹, 4.5 km/s, 5.2 ps, 2.8%; branch 2 at q = (0, 1/5, 1/5), ×6, 29 cm⁻¹, 2.9 km/s, 12 ps, 2.6%; branch 2 at q = (1/5, 0, 0), ×6, 21 cm⁻¹, 2.8 km/s, 8.7 ps, 2.2%; branch 1 at q = (1/5, 0, 0), ×6, 19 cm⁻¹, 2.5 km/s, 10 ps, 2.2%; branch 3 at q = (1/5, 0, 1/5), ×6, 45 cm⁻¹, 4.4 km/s, 3.5 ps, 1.8%. The modes nearest Γ also stand for the longer waves that the mesh misses, so their shares, and those of the lowest frequencies, depend on the mesh.", "It would be 4% higher without four-phonon scattering, the same with one isotope of each element, and the same by relaxation times. Tunnelling between modes gives 30% of it, or 0.49 W/(m K), which is left out of the shares of the heat above. Our own correction for the longest sound waves, which phono3py's mesh samples poorly, gives 9% of the conductivity. In grains of 100 nm, whose walls scatter every phonon, it is 1.46 W/(m K), or 91% as much. That includes 0.49 W/(m K) of tunnelling, which was calculated again with the walls' scattering added to the modes' widths. Of the heat in those grains, tunnelling aside, half is carried below 66 cm⁻¹ and nine tenths below 277, and the lowest three branches carry 57%. With tunnelling, the conductivity within such a grain is 1.17 W/(m K) along a, 1.17 along b and 2.05 along c. Tunnelling isn't calculated again for the mean values without four-phonon scattering and with one isotope of each element, but is held at 0.49 W/(m K).", "By the fitted force constants, the lowest optical mode at Γ is 88 cm⁻¹, with 99% of its kinetic energy on Ba; and the lowest mode of the waves that double the cell, at q = (1/2, 0, 1/2), is 56 cm⁻¹, moving the atoms mostly perpendicular to c, with 72% of its kinetic energy on Ba, 12% on O and 11% on Rh. A mode can be low because its atoms are heavy, so these shares needn't show which atom is held most loosely.", "At 600 K its phonons are strongly damped. Heat then also shifts their frequencies, which is left out, and can change the value by a third or more.", "A separate calculation of its harmonic spectrum, by frozen waves, found no imaginary mode at its own wavevectors.", "The remaining notes are on the crystal's structure and ground state.", "The magnetic order is undecided, since the lowest states are too close to rank with confidence.", "A distortion to a lower symmetry strains the crystal by up to 0.7% and shifts atoms by up to 0.04 Å, which is averaged out in the structure that is given.", "Without a U, the gap in r²SCAN of a compound with moments on an open d shell can be several times too narrow.", "The ground state leaves out spin–orbit coupling, which is strong on Rh, and can change or remove the moments, and with them the order and any gap."]}, "run_times": {"this_property": ["Drawing of randomly displaced supercells: 3 s on 4 vCPUs (AMD EPYC).", "r²SCAN single point, 68 runs (spin-polarised): from 1.7 min (66 atoms, 18 k-points) to 20 min (110 atoms, 18 k-points) on 16 vCPUs (AMD EPYC), summing to 5.4 h.", "phono3py and FourPhonon, phonon Boltzmann transport with three-phonon scattering and randomly sampled four-phonon processes, after a fit of force constants to given forces (22 atoms, 375 three-phonon q-points): 5.2 min on 16 vCPUs (Intel Xeon).", "Together these used 87 vCPU-hours."]}}